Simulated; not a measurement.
{"formula": "La2PtSi", "space_group": "P2_1/m", "property": "Bader charges", "method": {"name": "r²SCAN, with Bader's analysis of the density", "program": "our DFT code", "known_error": "In our tests on over 100 crystals, our DFT code's and VASP's mean charges of an element differed by 0.01 e in the median, and by about 0.3 e at most, in perchlorates, where our DFT code's match a calculation with all the electrons."}, "notes": ["A Bader charge is not an oxidation state: in a salt it's usually smaller, and in an alloy it also counts how the atoms share the space.", "Our own script averages the atoms' charges, and gives any maximum of the density on a bond between two like atoms of a non-metal or metalloid to those atoms.", "Electrons between the atoms, as in an electride, count as an atom's unless the density has a maximum there.", "The values leave out spin–orbit coupling."], "values": {"mean_charges_e": {"La": 1.44, "Pt": -1.73, "Si": -1.14}, "mean_basin_volumes_Å3": {"La": 23.7, "Pt": 29.9, "Si": 27.0}}, "structure": {"cell": {"a": 5.953, "b": 4.372, "c": 8.478, "beta": 109.08}, "sites": [["La", "2e", 0.1966, 0.25, 0.4164], ["La", "2e", 0.7163, 0.25, 0.9387], ["Pt", "2e", 0.1549, 0.25, 0.7848], ["Si", "2e", 0.6422, 0.25, 0.2895]], "relaxed_in": "r²SCAN", "starting_structure": "a calculated one from the Alexandria database"}, "ground_state": {"method": "r²SCAN", "program": "our DFT code", "energy_above_hull_meV_per_atom": 43, "magnetic_order": "none"}, "notes_on_the_results": {"notes": ["The remaining notes are on the crystal's structure and ground state.", "Another structure of this formula, one from Alexandria in space group Amm2, lies 18 meV per atom below the crystal."]}, "run_times": {"this_property": ["Our DFT code, r²SCAN single point with Bader charges (8 atoms, 420 k-points): 6 s on 16 vCPUs (AMD EPYC)."]}}